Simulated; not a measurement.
{"step": "Rh(acac)3* → Rh(CH3C(O)CHC(CH2)O)(acac)2* + H*", "covered_by": "CO*, 6 in the cell, or 3.8 a nm²", "abbreviations": {"acac": "acetylacetonate, C5H7O2"}, "face": "Rh(111)", "about": "Part of a network of reactions for the thermal atomic layer deposition of Rh on itself. The slab was cut from the crystal at rev-vdW-DF2's lattice (a = 3.811 Å), and is 6.6 Å thick, with its lowest 50% of atoms held. In rev-vdW-DF2's tests of this slab with Cl, CO and an adatom, a finer k-mesh than the energies' moved an energy of adsorption by up to 0.01 eV (0.6%), a wider cell (where the site was the same) by 0.04 eV (2.1%), and more held layers by 0.06 eV (3.0%), where the percentages are of those energies' mean size. The clean slab has no moment in rev-vdW-DF2, but r²SCAN+rVV10 has a magnetic state that is 3 meV an atom lower, which isn't used.", "method": "Plane-wave PAW DFT in our DFT code. rev-vdW-DF2 made the structures and vibrations, from starts that learned potentials proposed, and r²SCAN+rVV10, optB88-vdW and RPBE are single points on those structures. optB88-vdW is close kin to rev-vdW-DF2, so their agreement shows little. RPBE has no dispersion, so it binds large fragments too weakly, to the slab and to each other. A star marks what is adsorbed. Energies are electronic, with no zero-point energy unless they say so. PET-MAD ran with D3 dispersion. The slab is Rh100, with its lowest 50 atoms held, in a cell of 1.57 nm² by 27.5 Å, with a dipole correction. Its k-mesh is 2×2 shifted for structures and 3×3 for energies, which are extrapolated from a Gaussian smearing of 0.2 eV. Each energy had a search for lower electronic states. rev-vdW-DF2's also tested for a magnet, and the other methods have spin only where it found one. In a bond or a structure the slab's atoms are marked (s) and the layer's (l), and z is from the slab's highest atom under the layer alone. Atoms count as bonded within 1.22 times the sum of their covalent radii plus 0.1 Å, and hollows of different stacking aren't told apart. Wavenumbers are with the slab held still, so by the reduced mass the stretch of a bond to one of its atoms is too low, by up to about half where that atom is much the lighter. The layer is held still too, so the stretch of a heavy atom's bond to one of its light atoms can be several times too low. The layer's copies are spectators, and whatever the equation names is added to them. Every structure has that same count, which stay whole on the slab but are arranged anew, and its energy is taken against the layer alone, as its own search arranged it, which needn't be the lowest way. What is added can squeeze the spectators into the rest of a small cell, which can cost more than on a wide face at this coverage. Only a metal atom that is added, bare or in a complex, may bond to spectators, and not if one of its ligands is their like. Any other bond to one counts as another species, and so as another step. Whether such a layer would form, or last at a process's temperature, isn't tested here. Each reactant and product is at its lowest found, in a cell of its own with the whole layer. But Rh(acac)3* was sought by landing the free molecule, so a lower form may lie behind a barrier. A path may pass through such a form, and the values still count from the given one.", "the_layer_alone_in_rev-vdW-DF2": {"copies_by_their_bonds": {"C to 3 Rh": 6}}, "search": "The learned potential PET-MAD began 18 scans and 40 guesses with the bonds half made, tried tops in 64 further arrangements of the spectators, and refined the lowest. DFT tried 3 of its lowest paths, and a lower one may exist. Moves between sites, of the spectators too, are taken to be faster than the step.", "known_errors": ["Against 15 barriers of small molecules on Ru, Rh, Ir and NiAl, derived from measurements (three are those of functionals that match molecular beams, one of them RPBE), the mean absolute error was 0.41 eV (46% of the mean size) in rev-vdW-DF2, 0.50 (55%) in r²SCAN+rVV10, 0.35 (39%) in optB88-vdW and 0.16 (18%) in RPBE. On average rev-vdW-DF2 put the 7 from the gas 0.56 eV (77%) too low, the 5 splittings on the surface 0.29 eV (31%) too low and the 3 recombinations 0.28 eV (22%) too high. In rev-vdW-DF2, 29 differences between them of over 0.2 eV (0.87 on average) were 58% off, and 86% had the right sign. So rev-vdW-DF2 missed our pass mark (0.2 eV and 25%, with differences under 50% off and 85% right in sign). RPBE met it. Trends between faces are barely tested. No measured case had a halogen, a precursor or a large ligand, or was on Mo or a silicide.", "In all 26 whole reactions that were checked against tabulated enthalpies (of metal halides, carbonyls and RuO₄), all four methods put the way from the gaseous precursor to the film too far uphill, by a mean 1.6 to 1.9 eV a molecule (47% to 57% of the mean size). Their spread doesn't show this error, and how it's shared among the steps is unknown.", "That check is of clean faces. Among spectators only two values were checked, water's binding among O on Ru and CO's barrier to burning among O on Rh (with 0.44 of a layer, against the measured 0.5), and the mean absolute error was 0.18 eV (20% of the mean size) in rev-vdW-DF2, 0.33 (37%) in r²SCAN+rVV10, 0.18 (21%) in optB88-vdW and 0.27 (30%) in RPBE. These are too few for a pass.", "A lower arrangement may exist. A fragment that is no step's reactant has seldom had such a start.", "Of 161 random states and tops on covered faces, a search twice as long from another seed found one lower by over 0.1 eV for 29 (18%), by 1.12 eV at most, and only a higher one for 25. It found one for 1 of the 2 that had none.", "In 14 random cases with no spin in the narrower cells, VASP's r²SCAN+rVV10 gave the saddles' heights over their two ends within 0.008 eV of this program's on average (1.0% of their mean size), and 0.04 eV at worst."], "outcome": "The top is a saddle that was converged on DFT's forces, with a negative curvature along its mode. DFT relaxations from its two sides gave the structures before and after it. Those could stop at 0.05 eV/Å, so either may be a shelf and no true minimum.", "top_above_the_reactants_eV": {"covered": {"rev-vdW-DF2": 0.41, "r²SCAN+rVV10": 0.4, "optB88-vdW": 0.52, "RPBE": 0.15, "range": "0.37 eV, 100% of their mean size (0.12 eV without RPBE)"}, "clean": {"rev-vdW-DF2": 0.39, "r²SCAN+rVV10": 0.33, "optB88-vdW": 0.5, "RPBE": 0.5}}, "top_above_the_free_molecule_eV": {"covered": {"rev-vdW-DF2": -2.56, "r²SCAN+rVV10": -3.47, "optB88-vdW": -2.64, "RPBE": 1.8, "range": "5.27 eV, 201% of their mean size (0.91 eV without RPBE)", "signs": "differ, but only by RPBE's"}, "clean": {"rev-vdW-DF2": -2.05, "r²SCAN+rVV10": -2.94, "optB88-vdW": -2.02, "RPBE": 2.06}}, "rise_of_the_top_from_the_clean_face_eV": {"rev-vdW-DF2": -0.51, "r²SCAN+rVV10": -0.53, "optB88-vdW": -0.62, "RPBE": -0.26, "range": "0.36 eV, 75% of their mean size (0.11 eV without RPBE)", "signs": "agree"}, "rates": {"about": "By transition-state theory, at kT/h over the highest in free energy of the top and the two sides, with no tunnelling, diffusion or count of equivalent paths. Where two fragments meet, a constant is per site, and is to be multiplied by both coverages. The adsorbate's atoms vibrate harmonically on a rigid slab, with imaginary modes and those under 50 cm⁻¹ raised to that, which understates the entropy of what is loosely bound. They leave out the layer's own vibrations and the entropy of its arrangements. The products apart have no energy here, so no rise to them is counted.", "°C": [200, 300, 400], "forward": {"rev-vdW-DF2_zero_point_change_to_the_top_eV": -0.15, "rev-vdW-DF2_prefactor_over_the_top_at_300_°C_per_s": "2.1e+13", "log10_rate_constant_per_s": {"rev-vdW-DF2": [10.5, 11.1, 11.5], "r²SCAN+rVV10": [10.6, 11.2, 11.5], "optB88-vdW": [9.4, 10.1, 10.7], "RPBE": [13.0, 13.1, 13.1], "range": [3.6, 3.0, 2.4], "range_without_RPBE": [1.2, 1.1, 0.8]}}, "from_the_gas": {"about": "Of an ideal gas that is trapped at every collision, and then either leaves or takes this step, on 15 sites a nm². It assumes a free way to where the path begins, which may be a ready hole in the layer, so the real chance may be orders of magnitude lower.", "collisions_per_site_and_s_at_10_Pa": [4000.0, 3700.0, 3400.0], "log10_chance_per_collision_if_the_way_in_is_free": {"rev-vdW-DF2": [0.0, 0.0, 0.0], "r²SCAN+rVV10": [0.0, 0.0, 0.0], "optB88-vdW": [0.0, 0.0, 0.0], "RPBE": [-27.3, -24.2, -22.0], "range": [27.3, 24.2, 22.0], "range_without_RPBE": [0.0, 0.0, 0.0]}}}, "in_rev-vdW-DF2": {"apart": {"Rh(acac)3*": "C to 1 Rh (×5); O to 1 Rh (×3)"}, "along_the_path": {"before": {"eV_against_the_top_on_the_structures_mesh": -0.08, "parting_C25–H28_Å": 1.16, "bonded": "C to 1 Rh (×5); O to 1 Rh (×2); H to 1 Rh"}, "top": {"eV_against_the_top_on_the_structures_mesh": 0.0, "parting_C25–H28_Å": 1.44, "bonded": "C to 1 Rh (×5); O to 1 Rh (×2); H to 2 Rh"}, "after": {"eV_against_the_top_on_the_structures_mesh": -0.37, "parting_C25–H28_Å": 2.23, "bonded": "C to 1 Rh (×4); O to 1 Rh (×2); H to 3 Rh"}}, "at_the_top": {"bonds_to_the_slab_Å": {"C8–Rh(s)": [2.19], "C10–Rh(s)": [2.15], "O15–Rh(s)": [2.12], "C22–Rh(s)": [2.19], "C24–Rh(s)": [2.26], "C25–Rh(s)": [2.26], "H28–Rh(s)": [1.74, 1.99], "O29–Rh(s)": [2.13]}, "own_bonds_Å": {"C2–C6": 1.5, "Rh1–O7": 2.0, "C6–O7": 1.27, "C6–C8": 1.46, "C8–C10": 1.49, "C10–C11": 1.52, "Rh1–O15": 2.05, "C10–O15": 1.39, "C16–C20": 1.5, "Rh1–O21": 2.0, "C20–O21": 1.26, "C20–C22": 1.45, "C22–C24": 1.47, "C24–C25": 1.46, "Rh1–O29": 2.05, "C24–O29": 1.36, "C30–C34": 1.51, "Rh1–O35": 1.99, "C34–O35": 1.28, "C34–C36": 1.4, "C36–C38": 1.4, "C38–C39": 1.5, "Rh1–O43": 2.0, "C38–O43": 1.28}, "bader_charge_e": -0.05, "bader_charges_e": {"Rh1": 1.41, "C2": 0.01, "C6": 0.79, "O7": -1.04, "C8": -0.14, "C10": 0.45, "C11": 0.01, "O15": -0.97, "C16": 0.01, "C20": 0.8, "O21": -1.04, "C22": -0.11, "C24": 0.54, "C25": -0.09, "O29": -1.0, "C30": 0.02, "C34": 0.73, "O35": -1.03, "C36": -0.04, "C38": 0.74, "C39": 0.02, "O43": -1.04}, "work_function_eV": {"the_layer_alone": 6.52, "with_it": 4.44}, "wavenumbers_cm-1": "723i 9 38 50 59 78 82 84 88 95 108 110 126 156 162 166 180 187 199 206 217 223 228 231 246 253 256 269 279 283 293 317 329 346 365 383 400 422 432 439 459 464 475 517 541 542 568 583 615 639 643 654 675 686 692 774 798 815 844 885 896 928 930 942 947 952 973 975 984 985 988 1004 1014 1018 1021 1046 1056 1070 1155 1160 1177 1192 1214 1257 1259 1320 1332 1334 1336 1348 1349 1377 1381 1387 1397 1400 1402 1406 1411 1415 1420 1421 1427 1453 1484 1486 1513 1517 1540 2875 2889 2890 2930 2956 2957 2959 2960 2971 2994 2999 3014 3016 3032 3032 3038 3059 3060 3083 3119", "to_the_nearest_spectators_Å": ["H23–O(l) 2.43", "H9–C(l) 2.50", "H14–O(l) 2.64"], "structure_Å": "Rh1 0.00 0.00 3.40; C2 -2.78 3.22 3.05; H3 -2.02 4.01 3.14; H4 -3.51 3.47 2.26; H5 -3.34 3.15 4.00; C6 -2.12 1.89 2.80; O7 -1.06 1.70 3.46; C8 -2.80 0.89 1.99; H9 -3.89 1.09 2.05; C10 -2.55 -0.58 2.00; C11 -3.44 -1.42 2.90; H12 -3.22 -1.17 3.95; H13 -4.51 -1.21 2.71; H14 -3.25 -2.49 2.75; O15 -1.21 -0.94 2.03; C16 2.87 -3.13 3.09; H17 2.16 -3.96 3.18; H18 3.44 -3.04 4.03; H19 3.61 -3.36 2.30; C20 2.15 -1.84 2.85; O21 1.04 -1.71 3.44; C22 2.83 -0.80 2.09; H23 3.92 -0.95 2.17; C24 2.48 0.62 2.04; C25 3.46 1.64 2.36; H26 4.38 1.29 2.84; H27 3.02 2.54 2.81; H28 4.07 2.42 1.31; O29 1.17 0.99 2.04; C30 -1.85 -1.44 6.95; H31 -1.63 -1.30 8.01; H32 -1.81 -2.51 6.70; H33 -2.88 -1.09 6.74; C34 -0.88 -0.70 6.06; O35 -1.13 -0.83 4.81; C36 0.16 0.05 6.63; H37 0.20 0.06 7.72; C38 1.16 0.76 5.95; C39 2.21 1.51 6.72; H40 3.20 1.09 6.49; H41 2.04 1.46 7.80; H42 2.22 2.56 6.39; O43 1.29 0.85 4.68; Rh(s) -1.96 1.37 0.02; Rh(s) -3.23 -1.01 0.01; Rh(s) -0.58 -1.04 0.01; Rh(s) 2.19 -1.09 0.02; Rh(s) 3.46 1.32 0.13; Rh(s) 4.77 3.66 -0.08; Rh(s) 0.75 1.28 -0.03; O(l) 6.21 -1.63 2.61; C(l) -6.08 2.11 1.39; O(l) -2.03 -4.83 2.59"}}, "notes": ["In RPBE the reactant lies above the free molecule at this structure, so barriers and rates from that state mean little there."], "doubts": ["The barrier to getting through the layer from the gas has no estimate here, and may be what limits this step."], "run_times": ["a search for a fragment's layers with the learned potential PET-MAD (162 atoms): 3,281 s on 16 vCPUs (AMD EPYC).", "anneals by molecular dynamics, and relaxations with a learned potential, and not DFT (112 atoms): 115 s on one shared H100.", "relaxations with a learned potential, and not DFT (112 atoms): 1 s on one shared H100.", "rev-vdW-DF2 relaxation of a slab in our DFT code, 4 runs (112 atoms): 135 to 234 s each on 16 vCPUs (AMD EPYC, Intel Xeon).", "rev-vdW-DF2 single point on a slab in our DFT code, with a search for lower electronic states, 4 runs (112 to 155 atoms): 140 to 5,106 s each on 16 vCPUs (AMD EPYC, Intel Xeon).", "a search for a fragment's poses with the learned potential PET-MAD (143 atoms): 920 s on 16 vCPUs (AMD EPYC).", "a search for a step's saddles with the learned potential PET-MAD, 2 runs (143 to 155 atoms): 905 to 1,079 s each on 16 vCPUs (AMD EPYC).", "a search for a fragment's poses among spectators with the learned potential PET-MAD (155 atoms): 1,740 s on 16 vCPUs (Intel Xeon).", "rev-vdW-DF2 search for a saddle and its ends in our DFT code, with the learned potential PET-MAD choosing the steps (155 atoms): 3,694 s on 16 vCPUs (Intel Xeon).", "r²SCAN+rVV10 single point on a slab in our DFT code, with a search for lower electronic states, 2 runs (112 to 155 atoms): 621 to 1,844 s each on 16 vCPUs (AMD EPYC, Intel Xeon).", "optB88-vdW single point on a slab in our DFT code, with a search for lower electronic states, 2 runs (112 to 155 atoms): 160 to 308 s each on 16 vCPUs (AMD EPYC, Intel Xeon).", "RPBE single point on a slab in our DFT code, with a search for lower electronic states, 2 runs (112 to 155 atoms): 92 to 359 s each on 16 vCPUs (AMD EPYC, Intel Xeon).", "rev-vdW-DF2 force constants of an adsorbate by finite differences in our DFT code, 8 runs (155 atoms): 1,422 to 6,782 s each on 16 vCPUs (AMD EPYC, Intel Xeon)."]}